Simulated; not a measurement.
{"formula": "K2Np3O8(SeO3)2", "space_group": "P-1", "property": "magnetic ground state among collinear orders", "method": {"name": "r²SCAN+U (U = 1 eV on Np)", "program": "dft", "known_error": "Our tests don't give its error for the magnetic order of a compound of Np or Pu, and it can choose the wrong order, or give one to a crystal that really has none."}, "notes": ["The moments are spins alone, and a site's is that within a sphere whose radius is about 0.4 of its atom's shortest bond.", "A label such as Np1 counts that element's sites, in the structure's order.", "The values with spin–orbit coupling rest on a further run, with no atom moved and the spins started along c. All the others leave it out. A small change in an actinide's spin doesn't show that the coupling matters little.", "The moments on neptunium are the spins alone, without the orbital moment, which opposes the spin and is usually as large or larger. The real moments on neptunium, and their order, may be quite different, or they may vanish.", "With spin–orbit coupling a gap in r²SCAN+U is usually too narrow, so it needn't be nearer the real one than the gap without."], "caution": "Some of these results are doubtful; see the notes after them.", "values": {"magnetic_order": "ferrimagnetic", "kind_of_order_is_decided_in_this_method": false, "net_moment_μB_per_formula_unit": 1.0, "magnetisation_T": 0.033, "site_moments_μB": {"Np1": 0.82, "Np2": [0.8, -0.8], "O2": -0.04, "O4": -0.03, "O6": [0.04, -0.04], "O7": [0.04, -0.04]}, "with_spin_orbit": {"sizes_of_spin_moments_μB": {"Np": 0.74}, "net_spin_moment_μB_per_formula_unit": 0.93}, "without_it_on_the_same_k_points": {"sizes_of_spin_moments_μB": {"Np": 0.81}, "net_spin_moment_μB_per_formula_unit": 1.0}, "list_of_orders": [{"order": "spins opposed in all of the Np2–Np2 pairs at 3.68 Å, half of the Np1–Np2 pairs at 3.96 Å, none of the Np2–Np2 pairs at 5.86 Å, none at 5.90 Å and all at 6.40 Å", "energy_meV_per_magnetic_atom": -1.0}, {"order": "spins opposed in all of the Np2–Np2 pairs at 3.68 Å, half of the Np1–Np2 pairs at 3.96 Å, all of the Np2–Np2 pairs at 5.86 Å, none at 5.90 Å and all at 6.40 Å", "energy_meV_per_magnetic_atom": -1.0}, {"order": "spins opposed in all of the Np2–Np2 pairs at 3.68 Å, half of the Np1–Np2 pairs at 3.96 Å, none of the Np2–Np2 pairs at 5.86 Å, all at 5.90 Å and none at 6.40 Å", "energy_meV_per_magnetic_atom": -1.0}, {"order": "the ground state's order (spins opposed in all of the Np2–Np2 pairs at 3.68 Å, half of the Np1–Np2 pairs at 3.96 Å, all of the Np2–Np2 pairs at 5.86 Å, all at 5.90 Å and all at 6.40 Å)", "energy_meV_per_magnetic_atom": -0.4}, {"order": "parallel spins", "energy_meV_per_magnetic_atom": 0}]}, "structure": {"cell": {"a": 7.014, "b": 6.882, "c": 8.16, "alpha": 105.43, "beta": 102.3, "gamma": 101.13}, "sites": [["K", "2i", 0.289, 0.6221, 0.1559], ["Np", "1a", 0, 0, 0], ["Np", "2i", 0.4088, 0.8203, 0.7711], ["Se", "2i", 0.1604, 0.3152, 0.4434], ["O", "2i", 0.0452, 0.7267, 0.7305], ["O", "2i", 0.0515, 0.2195, 0.9242], ["O", "2i", 0.271, 0.571, 0.4808], ["O", "2i", 0.3128, 0.9705, 0.0134], ["O", "2i", 0.2841, 0.1883, 0.3104], ["O", "2i", 0.3875, 0.0287, 0.6847], ["O", "2i", 0.4258, 0.6051, 0.8513]], "relaxed_in": "r²SCAN+U (U = 1 eV on Np)", "starting_structure": "a guess, made by putting other elements into another crystal's structure, and relaxing or resizing it with learned potentials"}, "ground_state": {"method": "r²SCAN+U", "program": "dft", "energy_above_hull_meV_per_atom": 0}, "notes_on_the_results": {"notes": ["By their coarse meshes of k-points, the list's energies can be several meV off.", "The crystal's relaxation moved far from the starting structure.", "The magnetic order is undecided, since the lowest states are too close to rank with confidence. One of them has opposed spins and no net moment, and the values are for another. Spins are opposed in all of the Np2–Np2 pairs at 3.68 Å and in half of the Np1–Np2 pairs at 3.96 Å.", "No state is clearly lower than this one, of those found from 18 collinear starts. The list's distances and energies, per Np, are from rougher runs with fewer k-points, on the structure relaxed from parallel spins. With the full k-points, and relaxed only where that promised a gain, this state lies 0.4 meV per Np below parallel spins. Relaxing this order promised next to no gain, so its structure is the one to which the parallel start relaxed. In the rougher runs, an opposed order at −0.4 meV per Np has a gap in r²SCAN+U that is 0.14 eV wider than parallel spins'. The list leaves out further states, from −0.9 up.", "The electrons with a U may settle in several states, and this is the lowest that a search found in this cell."]}}